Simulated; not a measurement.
{"formula": "ZrPt4In", "space_group": "Cmcm", "property": "Bader charges", "method": {"name": "r²SCAN, with Bader's analysis of the density", "program": "our DFT code", "known_error": "In our tests on over 100 crystals, our DFT code's and VASP's mean charges of an element differed by 0.01 e in the median, and by about 0.3 e at most, in perchlorates, where our DFT code's match a calculation with all the electrons."}, "notes": ["Sites are numbered by element in the order of the structure's list, and are given only where an element's atoms differ by 0.05 e or more.", "A Bader charge is not an oxidation state: in a salt it's usually smaller, and in an alloy it also counts how the atoms share the space.", "Our own script averages the atoms' charges, and gives any maximum of the density on a bond between two like atoms of a non-metal or metalloid to those atoms.", "Electrons between the atoms, as in an electride, count as an atom's unless the density has a maximum there.", "The values leave out spin–orbit coupling."], "values": {"mean_charges_e": {"Zr": 1.94, "Pt": -0.71, "In": 0.9}, "charges_of_unlike_sites_e": {"Pt1": -0.57, "Pt2": -0.57, "Pt3": -0.85}, "mean_basin_volumes_Å3": {"Zr": 12.0, "Pt": 19.3, "In": 17.2}}, "structure": {"cell": {"a": 4.018, "b": 18.914, "c": 5.601}, "sites": [["Zr", "4c", 0, 0.4198, 0.25], ["Pt", "4a", 0, 0, 0], ["Pt", "4c", 0, 0.5721, 0.25], ["Pt", "8f", 0, 0.1495, 0.0029], ["In", "4c", 0, 0.7285, 0.25]], "relaxed_in": "r²SCAN", "starting_structure": "a calculated one from the Alexandria database"}, "ground_state": {"method": "r²SCAN", "program": "our DFT code", "energy_above_hull_meV_per_atom": 58, "magnetic_order": "none"}, "run_times": {"this_property": ["Our DFT code, r²SCAN single point with Bader charges (12 atoms, 450 k-points): 10 s on 16 vCPUs (AMD EPYC)."]}}